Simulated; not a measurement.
{"formula": "Rb4BaU3O12", "space_group": "Im-3m", "property": "orbital make-up of the electronic states", "method": {"name": "r²SCAN, with Löwdin's projections of the states", "program": "our DFT code", "known_error": "In our tests on 61 crystals, our DFT code and VASP agreed within 0.05 eV on a centre and 1 point on a share nine times in ten, but another choice of orbitals often changes a share by 10 to 60% of itself, and typically moves a centre by 0.1 eV, or by 0.3 for an early metal's d and 0.7 for a metal's p."}, "notes": ["Our DFT code projects the states on free atoms' orbitals, made orthogonal by Löwdin's method, and our own script averages over energy, so counts and shares are approximate.", "A shell's centre is the mean energy of the middle 80% of its filled states, over all its element's atoms, and its marks are the means around their 10% and 90% points. Its count includes its share of the bonds, so a formally empty shell has one too.", "What a shell has below the lowest energy that is counted, as in the 2s bands of N, O and F, is left out, so its count can be short.", "Energies are from the valence-band top, and states are counted down to −12 eV, or −17 for Rb 4p and Ba 5p. A shell may have gaps between its marks, so its centre is a mean and needn't be a level. Weight in a distant band can pull a mark far out, and the centre too.", "In reality the 5f states of U are much changed by spin–orbit coupling and by correlation, which are left out, so their figures are only a rough guide.", "The shares of the highest filled and the lowest empty state are means over any states that are degenerate with them. Those within 0.3 eV can differ, since a flatter band nearby can outweigh that state.", "The rest of the states lies in shells that aren't named, such as most elements' outer s, or in no orbital, as between the atoms. Most metals' empty p shells aren't projected on, so their neighbours' counts and shares take in part of that weight.", "The empty d shell of Ba is projected on for the shares, and not for the counts.", "The d shells of Ba and U are wide enough to take in part of the neighbours' states, so their weight in the filled states can be too high.", "These states are calculated without spin–orbit coupling, which would split Ba 5p and Rb 4p.", "The remaining notes are on the crystal's structure and ground state.", "Where empty 5f levels set the gap, that in r²SCAN can be far narrower than a hybrid functional's, and we haven't tested it against measurement.", "With spin–orbit coupling a gap in r²SCAN is usually too narrow, so it needn't be nearer the real one than the gap without."], "structure": {"cell": {"a": 8.884}, "sites": [["Rb", "8c", 0.25, 0.25, 0.25], ["Ba", "2a", 0, 0, 0], ["U", "6b", 0, 0.5, 0.5], ["O", "12d", 0.25, 0, 0.5], ["O", "12e", 0.2854, 0, 0]], "relaxed_in": "r²SCAN", "starting_structure": "a calculated one from the Alexandria database"}, "values": {"filled_shells": {"Rb 4p": {"electrons_per_atom": 5.9, "centre_eV": -9.33, "lower_mark_eV": -9.5, "upper_mark_eV": -9.2}, "Ba 5p": {"electrons_per_atom": 5.9, "centre_eV": -10.33, "lower_mark_eV": -11.9, "upper_mark_eV": -8.1}, "U 6d": {"electrons_per_atom": 1.8, "centre_eV": -3.02, "lower_mark_eV": -4.7, "upper_mark_eV": -1.7}, "U 5f": {"electrons_per_atom": 2.5, "centre_eV": -1.82, "lower_mark_eV": -2.8, "upper_mark_eV": -0.6}, "O 2p": {"electrons_per_atom": 4.7, "centre_eV": -2.0, "lower_mark_eV": -3.4, "upper_mark_eV": -0.4}}, "shares_within_0.3_eV_of_the_valence_band_top_percent": {"O 2p": 85, "U 5f": 7, "U 6d": 1, "Ba 5d": 1, "the rest": 7}, "shares_within_0.3_eV_of_the_conduction_band_bottom_percent": {"U 5f": 99}, "shares_of_the_highest_filled_state_percent": {"O 2p": 80, "U 5f": 9, "the rest": 11}, "shares_of_the_lowest_empty_state_percent": {"U 5f": 100}}, "ground_state": {"method": "r²SCAN", "program": "our DFT code", "energy_above_hull_meV_per_atom": 20, "magnetic_order": "none"}, "notes_on_the_results": {"notes": ["The highest energy at which Rb 4p holds most of the states is −9.18 eV, and the next band begins 5.00 eV above that. The highest energy at which Ba 5p holds most of the states is −9.93 eV, and the next band begins 0.35 eV above that."]}, "run_times": {"this_property": ["Our DFT code, r²SCAN single point with density of states, 2 runs (20 atoms, 4×4×4 k-mesh, 9×9×9 k-mesh for the density of states): 21 to 22 s each on 16 vCPUs (Intel Xeon).", "Of these, the runs added for the analysis of the shells (methods run: r²SCAN) used 5.6 vCPU-minutes.", "Of these, the runs added for the analysis of the band edges (methods run: r²SCAN) used 5.9 vCPU-minutes.", "A calculation may also rest on runs that weren't added for it."]}}